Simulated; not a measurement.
{"formula": "SrFe4P12", "space_group": "Im-3", "property": "magnetic moments under pressure", "method": {"name": "r²SCAN, from cells of slightly less and more volume with the shape and atoms relaxed, at 0 K", "program": "dft", "known_error": "In our tests of r²SCAN on three strongly magnetic metals, the net moment's fall with pressure was within 12% of the measured one in two of them, but three times too small in YFe₂, and in 29 crystals whose d ln m/d ln V was 1 or more, another meta-GGA found no magnetic order in half, and typically differed by a factor of two in the rest."}, "notes": ["The remaining notes are on the crystal's structure and ground state.", "r²SCAN puts the magnetic metals Cr, Fe and Co too low in energy beside many of their compounds, so one that has been made can seem unstable, most of all where that element is among its competing phases."], "caution": "Some of these results are doubtful; see the notes after them.", "values": {"log_moment_slope_with_log_volume": 4.89, "hydrostatic_bulk_modulus_GPa": 148}, "structure": {"cell": {"a": 7.821}, "sites": [["Sr", "2a", 0, 0, 0], ["Fe", "8c", 0.25, 0.25, 0.25], ["P", "24g", 0, 0.1498, 0.3544]], "relaxed_in": "r²SCAN", "starting_structure": "a guess, made by putting other elements into another crystal's structure, and relaxing or resizing it with learned potentials"}, "ground_state": {"method": "r²SCAN", "program": "dft", "energy_above_hull_meV_per_atom": 38, "magnetic_order": "ferromagnetic"}, "notes_on_the_results": {"notes": ["With 2% less and more volume (steps of 0.02 in ln V), and the shape and atoms relaxed, in the same magnetic order, the pressure changes by +3.08 and −2.85 GPa, which is a bulk modulus of 148 GPa.", "The integral of the spin density's size, which is 0.13 μB per atom, changes by −11.66% when squeezed and by +7.91% when stretched, so d ln m/d ln V is 4.89. The net moment changes by −0.160 and +0.077 μB per formula unit.", "Its elastic constants didn't settle whether the structure is mechanically stable, and these results are for it with its symmetry kept.", "The remaining notes are on the crystal's structure and ground state.", "DFT often gives a metal weak moments that the real one lacks, so this one's may not be real."]}, "run_times": {"this_property": ["r²SCAN relaxation in a fixed cell, 3 runs (17 atoms, 8×8×8 k-mesh, spin-polarised): from 20 s (2 steps) to 24 s (3 steps) on 16 vCPUs, summing to 66 s."]}}